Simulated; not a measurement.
{"formula": "KUNbO6", "space_group": "Pnma", "property": "effective masses", "method": {"name": "r²SCAN without spin–orbit coupling or phonons, as the bare bands' conductivity masses, averaged over each edge's carriers at 300 K", "program": "The DFT code and BoltzTraP2 26.3.1"}, "notes": ["A carrier's mass is the harmonic mean over directions.", "The distance to the next band is the least at one k-point, among the states within 0.1 eV of the edge.", "Values are capped at 50 mₑ. A heavier mass is only rough, and the interpolation's noise can make it far too light.", "In reality an actinide's 5f bands are much changed by spin–orbit coupling and by correlation, which are left out, so the figures for any edge that is made of them are only a rough guide.", "Coordinates of k are in the reciprocal axes of the conventional cell.", "The remaining notes are on the crystal's structure and ground state.", "Where empty 5f levels set the gap, that in r²SCAN can be far narrower than a hybrid functional's, and we haven't tested it against measurement.", "With spin–orbit coupling a gap in r²SCAN is usually too narrow, so it needn't be nearer the real one than the gap without."], "caution": "Some of these results are doubtful; see the notes after them.", "values": {"electron_mass_mₑ": 21, "electron_masses_by_direction_mₑ": {"along b": 7.4, "along a": "over 50", "along c": "over 50"}, "electron_density_of_states_mass_mₑ": 25, "effective_density_of_conduction_states_at_300_K_per_cm3": 3.1e+21, "conduction_bottom_at": "Γ", "distance_to_the_next_conduction_band_eV": 0.0, "hole_mass_mₑ": 4.4, "hole_masses_by_direction_mₑ": {"along c": 3.9, "along b": 3.9, "along a": 6.0}, "hole_density_of_states_mass_mₑ": 4.9, "effective_density_of_valence_states_at_300_K_per_cm3": 2.7e+20, "valence_top_at": "Γ", "distance_to_the_next_valence_band_eV": 0.0}, "structure": {"cell": {"a": 10.302, "b": 7.579, "c": 13.444}, "sites": [["K", "8d", 0.1427, 0.0084, 0.0588], ["U", "4c", 0.1469, 0.25, 0.7765], ["U", "4c", 0.3151, 0.25, 0.2994], ["Nb", "8d", 0.047, 0.0006, 0.3917], ["O", "4c", 0.0467, 0.25, 0.8894], ["O", "4c", 0.1034, 0.25, 0.3841], ["O", "4c", 0.2171, 0.25, 0.1876], ["O", "4c", 0.2546, 0.25, 0.6698], ["O", "4c", 0.4122, 0.25, 0.4144], ["O", "4c", 0.4816, 0.25, 0.8572], ["O", "8d", 0.058, 0.532, 0.7323], ["O", "8d", 0.107, 0.5492, 0.528], ["O", "8d", 0.2319, 0.5296, 0.3438]], "relaxed_in": "r²SCAN", "starting_structure": "a calculated one from the Materials Project"}, "ground_state": {"method": "r²SCAN", "program": "dft", "energy_above_hull_meV_per_atom": 0, "magnetic_order": "none"}, "notes_on_the_results": {"notes": ["Electrons, whose edge lies at Γ: 7.44 mₑ along b, 140 along a and 630 along c, with a harmonic mean of 20.9. Their density-of-states mass, with all bands and valleys, is 24.6 mₑ. At the edge's own wavevector, the next band lies 0.01 eV higher. Among the states within 0.1 eV of the edge, that vertical distance falls to zero.", "With spin–orbit coupling the valence top is at a point near k = (0.17, 0, 0), so the holes' masses may differ from these.", "The remaining notes are on the crystal's structure and ground state.", "The ground state's band edges weren't searched for again with spin–orbit coupling, so its gap with that may be too wide."], "on_the_method": {"known_error": "We have no test on bands as narrow as its electrons' and holes', whose masses depend strongly on the functional, and whose real carriers often hop as small polarons."}}, "run_times": {"this_property": ["r²SCAN single point with band energies, 9 runs (72 atoms, 12 k-points): from 10 s (bands at 1 k-point) to 5.1 min (bands at 195 k-points) on 16 vCPUs, summing to 16 min.", "BoltzTraP2, band interpolation and Boltzmann transport (72 atoms, 36 bands, 295 irreducible k-points): 13 s on 4 vCPUs (AMD EPYC).", "Together these used 4.3 vCPU-hours."]}}